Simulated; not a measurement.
{"formula": "Zr2Fe2Al", "space_group": "Immm", "property": "altermagnetism and spin splitting", "method": {"name": "r²SCAN", "program": "dft", "known_error": "Its classing of a given order agreed with a second analysis for all 137 antiferromagnets in our tests, so it is as sure as the calculated order and structure."}, "notes": ["In the calculated order, spins are parallel out to 2.99 Å, and opposed in half of the Fe–Fe pairs at 4.06 Å and in 1/4 at 4.46 Å. The real crystal's pattern can be another.", "The remaining notes are on the crystal's structure and ground state.", "r²SCAN puts the magnetic metals Cr, Fe and Co too low in energy beside many of their compounds, so one that has been made can seem unstable, most of all where that element is among its competing phases.", "r²SCAN can give a metal moments that are too large, or that the real one lacks, and can choose the wrong order."], "caution": "The crystal's structure or ground state is in some doubt; see the notes after the results.", "structure": {"cell": {"a": 4.057, "b": 5.248, "c": 7.9}, "sites": [["Zr", "4i", 0, 0, 0.2974], ["Fe", "4g", 0, 0.2846, 0], ["Al", "2b", 0, 0.5, 0.5]], "relaxed_in": "r²SCAN", "starting_structure": "a calculated one from the Alexandria database"}, "values": {"is_altermagnet": false, "largest_spin_moment_within_a_sphere_μB": 1.97}, "ground_state": {"method": "r²SCAN", "program": "dft", "energy_above_hull_meV_per_atom": 148, "magnetic_order": "antiferromagnetic"}, "notes_on_the_results": {"notes": ["It isn't an altermagnet, since a translation takes one spin's atoms to the other's, which makes the two spins' bands the same at every k-point. None of the orders that were searched is one.", "The remaining notes are on the crystal's structure and ground state.", "In its magnetic order, a distortion shifts atoms by up to 0.03 Å, which is averaged out in the structure that is given."]}}